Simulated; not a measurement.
{"formula": "Ag2NbF8", "space_group": "C2/m", "property": "electric field gradients and quadrupole couplings", "method": {"name": "r²SCAN+rVV10", "program": "dft", "known_error": "In our tests on 74 crystals, none a known magnet or with a U, 83 quadrupole couplings lay typically 10% from the measured ones, but small ones can be far off, and in four salts with nearly degenerate d orbitals Fe's Mössbauer splittings were mostly 1.6 to 3 times too large."}, "notes": ["The gradients are for atoms at rest. Vzz is the tensor's principal value of largest size. A coupling is the size of eQVzz/h, for the isotope's tabulated quadrupole moment Q (Stone, IAEA, INDC(NDS)-0833, 2021). A site's number counts its element's sites in the structure's order.", "The gradients are those of the magnetic state, whose order, uneven filling of the orbitals or slight distortion can give a site a gradient or an asymmetry that the structure's symmetry forbids. Where it makes a site's atoms differ, the largest is given. An NQR line leaves out the hyperfine field of that order, which would split it.", "The remaining notes are on the crystal's structure and ground state.", "Without a U, r²SCAN+rVV10 can turn an insulating oxide or halide with moments into a metal.", "r²SCAN+rVV10 can give a metal moments that are too large, or that the real one lacks, and can choose the wrong order."], "caution": "Some of these results are doubtful; see the notes after them.", "values": {"sites": {"Ag": {"Vzz_1e21_V_per_m2": 8.01, "asymmetry": 0.87}, "Nb": {"Vzz_1e21_V_per_m2": 3.9, "asymmetry": 0.24, "Vzz_axis": "at 53° to its shortest bond (to F)", "isotope": "93Nb", "quadrupole_coupling_size_MHz": 30.2, "highest_NQR_line_MHz": 5.01}, "F1": {"Vzz_1e21_V_per_m2": 5.97, "asymmetry": 0.06}, "F2": {"Vzz_1e21_V_per_m2": -10.8, "asymmetry": 0.98}, "F3": {"Vzz_1e21_V_per_m2": 4.52, "asymmetry": 0.38}}}, "structure": {"cell": {"a": 9.526, "b": 7.66, "c": 4.448, "beta": 104.84}, "sites": [["Ag", "4i", 0.3638, 0, 0.6803], ["Nb", "2a", 0, 0, 0], ["F", "4i", 0.1262, 0, 0.7317], ["F", "4i", 0.3923, 0, 0.2004], ["F", "8j", 0.1188, 0.1778, 0.2365]], "relaxed_in": "r²SCAN+rVV10", "starting_structure": "a calculated one from the Alexandria database"}, "ground_state": {"method": "r²SCAN+rVV10", "program": "dft", "energy_above_hull_meV_per_atom": 41, "magnetic_order": "ferromagnetic", "kind_of_order_is_decided_in_this_method": false}, "notes_on_the_results": {"notes": ["By Löwdin's projections, Nb's d orbitals hold 2.66 electrons, and dxy + dx²−y² − (dxz + dyz)/2 − dz² is +0.02, with z along the axis of Vzz. These counts move charge from anions to cations, so they compare only between sites with like neighbours, and to about 0.03 electron. A positive imbalance makes Vzz more positive, but uneven p orbitals, which aren't counted, often outweigh it.", "At Ag, F1, F2 and F3, a coarser mesh of k-points may change the gradient by up to a quarter, or by 0.04 × 10²¹ V/m² where it is small.", "Where the asymmetry is near 1, Vzz's sign and axis say little.", "The remaining notes are on the crystal's structure and ground state.", "The magnetic order is undecided, since the lowest states are too close to rank with confidence.", "The ground state's Fermi level lies about 0.5 eV below a gap of about 2.0 eV, with 1 hole between them for every 11 atoms."]}, "run_times": {"this_property": ["r²SCAN+rVV10 single point with electric field gradients, 2 runs (11 atoms, spin-polarised): 42 s (640 k-points) and 67 s (1,372 k-points) on 16 vCPUs (AMD EPYC).", "r²SCAN+rVV10 single point (11 atoms, 640 k-points, spin-polarised): 55 s on 16 vCPUs (AMD EPYC).", "Together these used 44 vCPU-minutes."]}}